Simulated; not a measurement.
{"material": "amorphous SiO₂/largely crystalline HfO₂ with an oxide layer of 75% Sc and 25% Ga", "family": "dipole layers between amorphous silica and largely crystalline hafnia", "design": {"dopant": "Ga", "codopant": "Sc", "share": 75}, "added_cations_1e14_per_cm2": {"Ga": 1.81, "Sc": 5.44}, "method": "Learned potentials made this structure. NEP89 quenched the two films, and PET-MAD relaxed them, and then, with every mass set to 25 u, melted the middle of the stack at 5000 K, held it at 3200 K for 4.5 ps, cooled it to 1400 K in 9 ps and then to 100 K, and relaxed it. r²SCAN at 500 eV (PAW, Γ point, dipole correction) then relaxed it for up to 12 steps, towards 0.12 eV/Å. Atoms tagged 0 stayed where the potentials put them, and those tagged 2 moved as one body. The undoped stacks' and crystalline oxides' values were calculated beforehand in the DFT code, with the same PAW files. A threshold shift is the vacuum step of a blank, which is the same stack with a layer of HfO₂, less this stack's.", "check_against_measurements": "This method missed its check: for six elements, differences between mean shifts were 0.32 V off, where 0.25 was allowed and predicting no change gives 0.44. That supports a large change's direction, and not its size. The other quantities are unchecked. No measured shift was compared for Ga. Measured with Sc alone, in other stacks: −0.05 V for a whole film of its oxide, with fixed charge taken out (Adachi et al., ECS Transactions 11(4), 157, 2007).", "limits": "There is no silicon channel, gate metal or fixed charge, and the layer was put at the interface by hand. The potentials have no explicit long-range electrostatics. PET-MAD's energies favour large dipoles more than r²SCAN's do, so it probably exaggerates differences between layers. The slab's free faces can set its gap. The melt's height is fixed by an assumed volume for each oxide, which the added thickness mostly repeats.", "note": "This is one small glass. Its step scatters from glass to glass by 0.6 to 1.2 V, depending on the layer, so only the mean of many is a prediction. A state's shares are as the DFT code divides it among the atoms, and another division would give other shares.", "zero_of_the_shifts": "The blank only adds HfO₂ to HfO₂, which should shift nothing, yet its vacuum step lies 0.26 ± 0.05 V from that of the stack with no layer, for an unknown cause. So the zero of these shifts is unsure by about that much, and those from the blank were mostly more negative than the measured ones. This layer's mean shift is negative from the blank and positive from the stack with no layer, so the calculation doesn't show which way it moves a threshold.", "threshold_shift_of_all_cells_V": {"mean": -0.206, "standard_error": 0.065, "cells": 125, "mean_from_the_stack_with_no_layer": 0.062}, "r2SCAN": {"vacuum_step_hafnia_less_silica_eV": -1.712, "slab_gap_eV": 3.939, "highest_filled_state_shares": {"O": 0.94, "Si": 0.01, "Hf": 0.04, "Ga": 0.0, "Sc": 0.02}, "lowest_empty_state_shares": {"O": 0.28, "Si": 0.0, "Hf": 0.29, "Ga": 0.02, "Sc": 0.41}, "threshold_shift_V": 0.094, "largest_force_left_eV_per_angstrom": 0.426, "dopants": {"Ga": {"effective_coordination_number": 3.88, "oxygen_bond_angstrom": 1.87, "share_of_its_oxygens_on_Si": 0.62, "share_of_its_oxygens_on_Hf": 0.38}, "Sc": {"effective_coordination_number": 5.33, "oxygen_bond_angstrom": 2.125, "share_of_its_oxygens_on_Si": 0.26, "share_of_its_oxygens_on_Hf": 0.67}}, "Si_O_Si_bridges": 43, "oxygens_on_one_Si": 10, "O_O_bonds": 0}, "structure_from_the_learned_potentials": {"cell_angstrom": [10.5, 10.5, 29.0], "elements": "O O O O Si O Si O O O O O Si O O Si Si Si O Si Si O O O Si O Si O O Si O O O Si O O O O O Si Si O O Si O O O O O Si Si O O O O O O Si Si O Si O O O Si Si O O Si O O Si O O Hf Hf O O O O O O O O O Hf Hf O Hf O Hf Hf Hf Hf O O Hf O Hf O O O O O O O O Hf Hf O Hf Hf Hf O O O Hf O O O O O O Hf O Hf O O O O O O Hf Hf O O O Hf O O O O Hf Hf Ga O O O O Sc O O Sc Ga O Sc O O Sc O O O Sc Sc", "tags": "10110000110111101011100100001110110111110001000101110100000011100101001011211212112221121211122221221211121222221122222121121111121221211112221211111111111111111111", "positions_angstrom": [[4.222, 8.113, 10.558], [8.443, 6.073, 7.972], [8.088, 3.459, 14.646], [5.423, 10.048, 12.036], [9.724, 2.888, 8.453], [2.887, 0.908, 8.158], [4.263, 3.494, 7.125], [10.034, 6.24, 5.962], [0.896, 9.142, 10.206], [9.759, 0.089, 11.588], [4.219, 4.968, 6.458], [9.629, 6.577, 10.395], [3.612, 1.787, 9.396], [5.043, 5.614, 10.33], [0.574, 5.4, 12.178], [7.697, 0.242, 5.983], [2.875, 2.599, 12.31], [8.454, 5.959, 6.338], [7.331, 1.314, 11.3], [2.176, 5.622, 12.219], [6.351, 5.71, 11.284], [3.634, 6.554, 8.32], [2.22, 6.694, 6.156], [1.587, 2.119, 13.095], [1.938, 1.7, 7.071], [7.77, 4.581, 5.748], [6.352, 8.117, 6.242], [4.83, 7.526, 6.098], [7.572, 5.181, 10.31], [6.11, 0.414, 10.799], [6.3, 4.787, 12.607], [3.028, 2.708, 6.369], [8.917, 8.847, 9.131], [8.902, 5.526, 9.424], [8.655, 2.882, 7.266], [9.318, 1.987, 9.772], [6.352, 7.317, 11.783], [2.091, 9.136, 18.849], [2.796, 2.046, 10.768], [8.973, 1.479, 11.292], [7.491, 9.409, 8.626], [9.236, 10.458, 5.539], [0.541, 7.594, 8.057], [0.398, 9.436, 11.734], [6.641, 9.567, 5.51], [3.904, 3.24, 8.718], [10.012, 4.357, 9.088], [6.674, 9.695, 9.942], [6.643, 8.289, 7.825], [3.844, 6.633, 9.93], [9.057, 2.227, 14.17], [1.657, 9.628, 12.681], [7.672, 0.173, 7.617], [10.19, 8.086, 12.32], [0.144, 10.117, 7.824], [0.609, 8.67, 5.655], [5.844, 3.1, 6.954], [0.024, 8.908, 8.905], [0.727, 7.261, 6.456], [7.322, 1.73, 5.431], [9.93, 6.522, 11.989], [2.994, 4.228, 12.4], [2.519, 6.184, 10.721], [1.306, 0.767, 5.899], [0.179, 10.134, 6.194], [5.1, 8.378, 11.911], [0.671, 2.4, 7.872], [8.835, 6.182, 13.12], [3.73, 6.478, 6.723], [7.495, 7.1, 5.696], [5.022, 1.151, 9.88], [7.357, 3.101, 6.337], [5.21, 3.393, 17.69], [7.919, 3.869, 18.364], [7.455, 7.096, 23.141], [8.873, 1.963, 18.383], [9.89, 0.15, 18.075], [8.602, 1.846, 23.569], [4.514, 5.166, 15.703], [8.929, 3.598, 21.756], [8.219, 0.827, 14.372], [10.297, 8.788, 19.966], [3.352, 5.342, 23.567], [0.955, 3.593, 21.564], [0.916, 8.846, 23.522], [3.716, 2.024, 17.821], [3.777, 8.595, 17.843], [8.604, 8.844, 23.569], [1.164, 3.464, 19.402], [6.203, 3.598, 21.557], [2.061, 8.429, 14.311], [7.129, 0.044, 15.772], [1.191, 7.228, 19.408], [7.455, 3.596, 23.143], [3.358, 8.85, 23.566], [6.162, 8.848, 23.511], [4.794, 8.848, 22.036], [2.98, 2.446, 15.971], [10.046, 8.847, 22.047], [3.357, 1.847, 23.565], [10.492, 7.157, 17.885], [3.674, 3.596, 21.748], [7.505, 1.786, 19.858], [2.838, 3.944, 18.5], [2.943, 6.757, 18.591], [3.678, 7.097, 21.756], [4.377, 8.303, 13.366], [4.794, 1.848, 22.036], [7.458, 0.095, 23.143], [0.913, 1.848, 23.524], [10.046, 1.847, 22.048], [2.208, 3.595, 23.146], [0.819, 0.061, 19.449], [5.532, 1.426, 15.318], [8.927, 7.099, 21.751], [6.157, 5.347, 23.513], [2.208, 7.096, 23.147], [6.204, 7.095, 21.555], [0.956, 7.099, 21.562], [5.402, 5.35, 19.731], [3.677, 0.099, 21.749], [8.073, 6.649, 18.696], [8.277, 8.879, 16.294], [2.212, 0.096, 23.148], [7.412, 9.084, 19.264], [9.373, 5.338, 17.84], [10.367, 2.022, 15.145], [10.254, 1.888, 19.971], [2.099, 1.556, 18.95], [0.91, 5.351, 23.515], [4.913, 1.895, 19.847], [8.6, 5.349, 23.566], [4.791, 5.346, 22.038], [6.351, 7.27, 19.401], [6.162, 1.849, 23.51], [10.368, 3.437, 17.901], [0.227, 5.33, 19.778], [6.272, 3.472, 19.43], [5.345, 7.226, 17.632], [8.93, 0.096, 21.757], [0.956, 0.095, 21.567], [6.205, 0.096, 21.556], [6.162, 0.172, 19.341], [10.042, 5.35, 22.042], [7.58, 5.05, 13.925], [4.95, 8.839, 19.858], [6.952, 6.541, 14.854], [0.337, 8.139, 15.04], [2.439, 6.638, 13.427], [5.155, 7.215, 15.128], [9.242, 5.712, 16.004], [4.178, 2.081, 13.189], [9.034, 8.642, 18.116], [1.618, 1.556, 14.816], [3.323, 8.073, 16.003], [4.639, 3.189, 14.927], [4.562, 0.086, 17.916], [7.271, 0.864, 17.609], [9.008, 7.375, 15.009], [5.723, 9.305, 15.213], [2.653, 10.475, 14.918], [9.301, 2.446, 12.546], [4.204, 5.31, 17.679], [4.503, 0.096, 14.106]]}, "structure_after_r2SCAN": {"cell_angstrom": [10.5, 10.5, 29.0], "elements": "O O O O Si O Si O O O O O Si O O Si Si Si O Si Si O O O Si O Si O O Si O O O Si O O O O O Si Si O O Si O O O O O Si Si O O O O O O Si Si O Si O O O Si Si O O Si O O Si O O Hf Hf O O O O O O O O O Hf Hf O Hf O Hf Hf Hf Hf O O Hf O Hf O O O O O O O O Hf Hf O Hf Hf Hf O O O Hf O O O O O O Hf O Hf O O O O O O Hf Hf O O O Hf O O O O Hf Hf Ga O O O O Sc O O Sc Ga O Sc O O Sc O O O Sc Sc", "tags": "10110000110111101011100100001110110111110001000101110100000011100101001011211212112221121211122221221211121222221122222121121111121221211112221211111111111111111111", "positions_angstrom": [[4.298, 8.142, 10.376], [8.443, 6.073, 7.972], [8.133, 3.51, 14.54], [5.424, 10.038, 11.992], [9.724, 2.888, 8.453], [2.887, 0.908, 8.158], [4.263, 3.494, 7.125], [10.034, 6.24, 5.962], [0.872, 9.114, 10.235], [9.699, 0.079, 11.594], [4.219, 4.968, 6.458], [9.706, 6.633, 10.246], [3.548, 1.813, 9.381], [5.069, 5.592, 10.344], [0.576, 5.398, 12.082], [7.697, 0.242, 5.983], [2.772, 2.634, 12.177], [8.454, 5.959, 6.338], [7.311, 1.373, 11.269], [2.151, 5.679, 12.27], [6.379, 5.704, 11.309], [3.634, 6.554, 8.32], [2.22, 6.694, 6.156], [1.54, 2.125, 13.026], [1.938, 1.7, 7.071], [7.77, 4.581, 5.748], [6.352, 8.117, 6.242], [4.83, 7.526, 6.098], [7.603, 5.181, 10.329], [6.083, 0.463, 10.787], [6.244, 4.805, 12.677], [3.028, 2.708, 6.369], [8.914, 8.869, 9.154], [8.904, 5.522, 9.402], [8.655, 2.882, 7.266], [9.311, 1.954, 9.732], [6.369, 7.336, 11.723], [2.8, 9.273, 18.39], [2.577, 2.173, 10.631], [8.96, 1.5, 11.25], [7.491, 9.409, 8.626], [9.236, 10.458, 5.539], [0.541, 7.594, 8.057], [0.36, 9.452, 11.739], [6.641, 9.567, 5.51], [3.904, 3.24, 8.718], [10.012, 4.357, 9.088], [6.651, 9.765, 9.909], [6.643, 8.289, 7.825], [3.889, 6.625, 9.909], [9.08, 2.302, 14.025], [1.608, 9.662, 12.691], [7.672, 0.173, 7.617], [10.14, 8.066, 12.354], [0.144, 10.117, 7.824], [0.609, 8.67, 5.655], [5.844, 3.1, 6.954], [0.024, 8.908, 8.905], [0.727, 7.261, 6.456], [7.322, 1.73, 5.431], [9.938, 6.502, 11.826], [2.985, 4.266, 12.513], [2.606, 6.242, 10.811], [1.306, 0.767, 5.899], [0.179, 10.134, 6.194], [5.101, 8.39, 11.764], [0.671, 2.4, 7.872], [8.681, 6.136, 12.712], [3.73, 6.478, 6.723], [7.495, 7.1, 5.696], [4.913, 1.181, 9.965], [7.357, 3.101, 6.337], [5.88, 3.596, 17.074], [8.642, 4.019, 17.658], [8.188, 7.25, 22.46], [9.606, 2.136, 17.54], [10.592, 0.28, 17.336], [9.335, 2.0, 22.888], [4.74, 5.34, 15.21], [9.662, 3.752, 21.075], [8.216, 0.917, 14.009], [10.944, 8.934, 19.253], [4.085, 5.496, 22.885], [1.688, 3.747, 20.882], [1.648, 9.0, 22.84], [4.436, 2.174, 17.04], [4.448, 8.791, 17.384], [9.337, 8.998, 22.888], [1.839, 3.596, 18.725], [6.936, 3.752, 20.875], [2.069, 8.52, 14.34], [7.143, 0.141, 15.421], [1.822, 7.353, 18.774], [8.188, 3.75, 22.461], [4.091, 9.004, 22.884], [6.895, 9.002, 22.829], [5.527, 9.002, 21.355], [3.188, 2.765, 15.466], [10.779, 9.001, 21.366], [4.09, 2.001, 22.884], [11.229, 7.187, 17.176], [4.407, 3.75, 21.067], [8.293, 1.948, 19.167], [3.551, 4.04, 17.945], [3.637, 6.88, 18.2], [4.411, 7.251, 21.075], [4.242, 8.164, 13.097], [5.527, 2.002, 21.354], [8.19, 0.249, 22.461], [1.646, 2.002, 22.843], [10.778, 2.001, 21.367], [2.94, 3.749, 22.465], [1.488, 0.224, 18.763], [5.488, 1.684, 15.063], [9.66, 7.253, 21.07], [6.89, 5.501, 22.832], [2.94, 7.25, 22.465], [6.937, 7.249, 20.873], [1.689, 7.253, 20.881], [6.144, 5.498, 19.086], [4.41, 0.253, 21.068], [8.768, 6.806, 17.948], [8.343, 9.056, 15.741], [2.945, 0.25, 22.466], [8.145, 9.244, 18.526], [10.026, 5.491, 17.087], [10.314, 2.071, 15.145], [10.951, 2.046, 19.247], [2.794, 1.642, 18.193], [1.643, 5.505, 22.833], [5.659, 2.032, 19.186], [9.333, 5.503, 22.884], [5.524, 5.5, 21.357], [7.087, 7.444, 18.707], [6.894, 2.003, 22.828], [11.115, 3.647, 17.168], [0.862, 5.45, 19.157], [7.01, 3.599, 18.744], [5.904, 7.375, 17.043], [9.663, 0.25, 21.075], [1.689, 0.249, 20.885], [6.938, 0.25, 20.875], [6.967, 0.351, 18.735], [10.774, 5.504, 21.36], [7.735, 5.159, 13.966], [5.682, 8.995, 19.228], [7.153, 6.765, 14.628], [0.298, 8.517, 15.104], [2.215, 6.675, 13.51], [5.271, 7.32, 14.714], [9.59, 5.892, 15.279], [4.192, 2.09, 12.78], [9.763, 8.808, 17.201], [1.696, 1.767, 14.796], [3.536, 8.143, 15.738], [4.759, 3.604, 14.202], [5.388, 0.202, 17.267], [7.878, 1.141, 16.97], [9.057, 7.64, 14.42], [5.669, 9.457, 14.815], [2.675, 10.619, 14.901], [9.384, 2.534, 12.421], [4.807, 5.455, 17.26], [4.425, 0.318, 13.92]]}, "run_times": ["melt and quench of 2 cells with the learned potential PET-MAD, 64 runs (164 atoms): 4,152 to 5,146 s each on 4 vCPUs (AMD EPYC).", "r²SCAN relaxation, 127 runs (164 atoms): 97 to 1,127 s each on 16 vCPUs (AMD EPYC, Intel Xeon).", "HSE06 single point, 4 runs (164 atoms): 407 to 981 s each on 16 vCPUs (AMD EPYC, Intel Xeon)."]}